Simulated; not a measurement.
{"formula": "Ca2ZnBiSb", "space_group": "Cmc2_1", "property": "band gap", "method": {"name": "HSE06, without phonons or spin–orbit coupling, but for the values that name the coupling", "program": "dft"}, "notes": ["The change that spin–orbit coupling makes to the gap is from HSE06 made self-consistent with it.", "The gap with the coupling is the one to compare with measurement.", "In our tests on 16 gaps under 4 eV, HSE06 with the coupling was 0.2 eV narrower than measured on average, and it can be 1 eV narrower in an ionic crystal.", "Coordinates of k are in the reciprocal axes of the conventional cell."], "caution": "Some of these results are doubtful; see the notes after them.", "values": {"band_gap_eV": 0.45, "gap_type": "indirect", "valence_top_at": "Γ", "conduction_bottom_at": "zone-boundary point k = (0, 1, 0)", "least_direct_gap_eV": 0.59, "least_direct_gap_at": "Γ", "band_gap_with_spin_orbit_eV": 0.06, "least_direct_gap_with_spin_orbit_eV": 0.23}, "structure": {"cell": {"a": 4.579, "b": 17.199, "c": 7.186}, "sites": [["Ca", "4a", 0, 0.0167, 0], ["Ca", "4a", 0, 0.1993, 0.2861], ["Zn", "4a", 0, 0.4101, 0.16], ["Bi", "4a", 0, 0.1705, 0.7607], ["Sb", "4a", 0, 0.4324, 0.779]], "relaxed_in": "r²SCAN+rVV10", "starting_structure": "a calculated one from the Open Quantum Materials Database"}, "ground_state": {"method": "r²SCAN+rVV10", "program": "dft", "energy_above_hull_meV_per_atom": 0, "band_gap_eV": 0.3, "band_gap_with_spin_orbit_eV": 0.0, "magnetic_order": "none"}, "notes_on_the_results": {"notes": ["In so narrow a gap the coupling may have inverted the bands, which this calculation doesn't check."], "on_the_method": {"known_error": "In our tests on 27 semiconductors to which it gave under 1 eV, HSE06 missed the measured gap by 0.2 eV on average."}}, "run_times": {"this_property": ["HSE06 single point with band energies, 4 runs (10 atoms): from 31 s (36 k-points, bands at 3 k-points) to 40 s (48 k-points, bands at 4 k-points) on 16 vCPUs (AMD EPYC), summing to 2.3 min.", "HSE06+SOC single point with band energies, 3 runs (10 atoms, 36 k-points): from 2.5 min (bands at 1 k-point) to 4.1 min (bands at 7 k-points) on 32 vCPUs (AMD EPYC), summing to 10 min.", "Together these used 6.1 vCPU-hours."]}}